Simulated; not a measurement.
{"formula": "K2Cr2SnO6", "space_group": "C2/m", "property": "band gap", "method": {"name": "HSE06, without phonons or spin–orbit coupling, but for the values that name the coupling", "program": "dft", "known_error": "In our tests on 44 magnetic insulators of 3d metals, HSE06 missed the measured gap, mostly an edge of absorption, by 0.7 eV on average, and was usually too wide."}, "notes": ["Whether the gap is direct is judged in the zone of the magnetic cell, which is twice as large as the crystal's primitive cell and folds its bands.", "Excitations within a partly filled d shell can absorb light far below this gap.", "That is with the moments along c, and is only an estimate, since a magnet's band edges may be other states in the two methods.", "The remaining notes are on the crystal's structure and ground state.", "r²SCAN+U can choose the wrong magnetic order, or give one to a crystal that really has none."], "structure": {"cell": {"a": 5.294, "b": 9.175, "c": 6.451, "beta": 106.56}, "sites": [["K", "4g", 0, 0.1694, 0], ["Cr", "4h", 0, 0.3344, 0.5], ["Sn", "2c", 0, 0, 0.5], ["O", "4i", 0.2804, 0, 0.3316], ["O", "8j", 0.227, 0.1718, 0.6663]], "relaxed_in": "r²SCAN+U (U = 1 eV on Cr)", "starting_structure": "a guess, made by putting other elements into another crystal's structure, and relaxing or resizing it with learned potentials"}, "values": {"band_gap_eV": 4.78, "gap_type": "indirect", "least_direct_gap_eV": 4.91, "band_gap_with_spin_orbit_eV": 4.78, "sizes_of_the_largest_moments_within_atomic_spheres_μB": {"Cr": 2.51}}, "ground_state": {"method": "r²SCAN+U", "program": "dft", "energy_above_hull_meV_per_atom": 0, "band_gap_eV": 3.53, "band_gap_with_spin_orbit_eV": 3.53, "magnetic_order": "antiferromagnetic"}, "notes_on_the_results": {"notes": ["Spin–orbit coupling doesn't change the gap in r²SCAN+U on this structure, and so is taken not to change HSE06's."]}, "run_times": {"this_property": ["HSE06 single point with band energies (22 atoms, 18 k-points, bands at 8 k-points, spin-polarised): 33 s on 16 vCPUs (Intel Xeon)."]}}